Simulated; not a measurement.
{"formula": "Pa(SO4)2F", "space_group": "P-3m1", "property": "spin–orbit splittings at the band edges", "method": {"name": "r²SCAN with spin–orbit coupling", "program": "dft", "known_error": "In our tests on 11 semiconductors with no atom heavier than tellurium, r²SCAN's split-off energies were typically 5% under the measured ones (in Carrier and Wei, arXiv:cond-mat/0403409), while its gaps are usually too narrow, and its spin splittings have had only one test against measurement (Sakano et al., arXiv:1205.3005)."}, "notes": ["The bands, and so the gap, were made self-consistent with spin–orbit coupling, with no atom moved.", "The crystal has an inversion, which with time reversal keeps every level twofold, so no band's spins are split.", "The remaining notes are on the crystal's structure and ground state.", "Few compounds of Pa have been made, so a missing competing phase is likelier than usual.", "Where empty 5f levels set the gap, that in r²SCAN can be far narrower than a hybrid functional's, and we haven't tested it against measurement.", "With spin–orbit coupling a gap in r²SCAN is usually too narrow, so it needn't be nearer the real one than the gap without."], "structure": {"cell": {"a": 6.013, "c": 4.656}, "sites": [["Pa", "1a", 0, 0, 0], ["S", "2d", "1/3", "2/3", 0.2924], ["O", "2d", "1/3", "2/3", 0.5989], ["O", "6i", 0.2009, 0.7991, 0.1731], ["F", "1b", 0, 0, 0.5]], "relaxed_in": "r²SCAN", "starting_structure": "a calculated one from the Alexandria database"}, "values": {"r²SCAN_gap_without_the_coupling_eV": 2.34, "r²SCAN_gap_with_the_coupling_eV": 2.14, "valence_top_at": "L", "conduction_bottom_at": "L", "valence_spin_splitting_meV": 0, "valence_spin_splitting_coefficient_α_eV_Å": 0, "conduction_spin_splitting_meV": 0, "conduction_spin_splitting_coefficient_α_eV_Å": 0}, "ground_state": {"method": "r²SCAN", "program": "dft", "energy_above_hull_meV_per_atom": 0, "magnetic_order": "none"}, "notes_on_the_results": {"notes": ["Without the coupling, neither edge is a threefold level that lies clear of the other bands, so no split-off energy is given."]}, "run_times": {"this_property": ["r²SCAN+SOC single point with band energies (12 atoms, 80 k-points, with a search for the band edges over many further k-points): 10 s on 16 vCPUs (Intel Xeon)."]}}